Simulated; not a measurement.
{"property": "core-level binding energies and their shifts (XPS)", "surface": "bare C54-TiSi₂(001)", "species": "AlMe2(OiPr) (isopropoxodimethylaluminium), adsorbed whole. Its O is bonded to 1 Ti of the surface; 2 of its C are each bonded to 1 Ti of the surface; its Al is bonded to 1 Si and 2 Ti of the surface; 2 of its H are each bonded to 1 Ti of the surface. Within the slab 2 Si–Si and 2 Si–Ti bonds opened and 1 Si–Ti and 1 Si–Si bonds formed.", "structure_from": "r²SCAN+rVV10 in our DFT code relaxed it, after a search with a learned potential. It's the lowest structure found in which the adsorbate stays whole, and its reactions, which may lead lower, weren't searched for. In that functional it lies at -2.68 eV from the clean slab and the free adsorbate.", "series": ["Core levels after adsorption of compounds of Al on bare C54-TiSi₂(001), changing the ligands", "Core levels after adsorption of AlMe2(OiPr) on bare silicides and aluminides, changing the compound"], "slab": "The slab was cut from the bulk crystal, with 4 atomic layers. The lowest 2 are held at the bulk's places. Here its cell has 32 Ti, 64 Si, Al, 5 C, 13 H and O in all, on 1.57 nm², which makes 0.64 of the added species per nm². This four-layer slab takes a slight (2×1) distortion, which is calculated and not a measured one. The clean face is metastable, as a rearranged form of a slab of 96 atoms lies about 1.1 eV lower in r²SCAN+rVV10.", "definition": "A binding energy is the energy that takes one electron out of that atom's core shell, with the other electrons relaxed and the nuclei held, as in the main line of an X-ray photoelectron spectrum (XPS). It counts from the Fermi level. For a shift from a gas, the clean face's work function is added. A shift is this line less the other, so that a positive one is a higher binding energy. Its initial-state part is the change in the depth of the shell's Kohn–Sham level without a hole, and its final-state part is the rest, which is negative where the hole is better screened. Satellites, multiplets and vibrations are left out.", "method": "Plane-wave PAW DFT in VASP 6.6.1, in r²SCAN, RPBE and PBEsol, all on that one structure, with a cutoff of 450 eV, real-space projectors, Gaussian smearing of 0.15 eV, a Γ-centred 3×3 mesh, and the Coulomb kernel cut off across the vacuum. The PAW files are Ti_sv, Si_GW, Al_GW, C, H and O. Each energy is the difference of two self-consistent total energies, with and without the hole (ΔSCF). The hole is spherical and has no spin, and the rest of the core is frozen. The runs have no spin. The electron goes to the Fermi level. Our own classical correction, for a charge and its mirror image with the calculated dipole, takes out the repulsion of the hole's periodic images. Charges are Bader's, from critic2, and count the hole's own. They're only a rough guide to a shift, since a hole makes its atom's basin swell, and the border between two atoms of one element moves easily. So a species' gain of Bader electrons overstates what the hole draws from the slab, most of all where its atom is bonded to the surface. A bond here is a distance within about 0.4 Å of the sum of two covalent radii.", "scale": "The calculation gives only differences, so each functional is made to match one measured line of each element, which no shift depends on: Al 2p3/2 at 72.7 eV from the Fermi level in aluminium (as given by Preobrajenski et al., 2021); O 1s at 539.9 eV in H2O gas (as given by Ozaki et al., 2016); C 1s at 290.84 eV in CH4 gas (as given by Wang and Chong, 2025); Ti 2p3/2 at 453.8 eV from the Fermi level in titanium (as given by the X-Ray Data Booklet); Si 2p3/2 at 107.1 eV in SiH4 gas (our estimate from the 107.3 eV that Ozaki et al., 2016 give for Si 2p, which we take for the doublet's centre).", "known_errors": "Our lab check was on faces of metals, clean and with atoms or small molecules. r²SCAN missed 19 measured shifts of the substrate's own top atoms by 0.07 eV on average, or 20% of their mean size (RPBE by 0.06 eV and PBEsol by 0.06 eV), and by 0.1 at most, and had the right sign in 15 of the 15 of 0.2 eV or more. It missed 34 binding energies by 0.20 eV on average, or 0.05% (RPBE by 0.26 eV and PBEsol by 0.27 eV), and by 0.7 at most. In a change of those from one species or surface to another it missed by 0.29 eV, or 23% of the changes' mean size. That met our own marks. It had no case like this one, with such a species on this sort of substrate, so these values' errors may be larger. The scale of Al and Ti is set in a metallic crystal, and carries over to other materials less well. On such scales r²SCAN's binding energies of gases were off from measurements by -0.1 to +0.1 eV for Sn, -1.2 to -0.3 eV for Ti, -1.1 to -0.3 eV for Cr, +0.3 to +0.4 eV for Fe and +0.2 to +0.9 eV for Co (at most 0.3%), and no other element was tested. A distance between such a line and another element's has that error too, and shifts between like compounds should be surer. On the molecules by which we chose the PAW files, r²SCAN's shifts differed on average from those of all-electron PySCF, whose whole core relaxes, by 0.15 eV for Al (6%; 6 molecules; 0.09 eV in the final-state part alone), 0.03 eV for O (2%; 8 molecules; 0.05 eV in the final-state part alone), 0.05 eV for C (1%; 10 molecules; 0.03 eV in the final-state part alone), 0.09 eV for Ti (3%; 3 molecules; 0.10 eV in the final-state part alone) and 0.18 eV for Si (7%; 6 molecules; 0.11 eV in the final-state part alone). In tests on Al, Cu or Ru, a line moved by 0.02 eV on average and 0.07 at most with the holes twice as far apart, at the same coverage (6 holes, in PBEsol); by 0.01 eV on average and 0.02 at most with a finer k-mesh (6 holes, in PBEsol); by 0.04 eV on average and 0.14 at most with a cutoff of 600 eV and exact projectors (6 holes, in r²SCAN). At the top of a tall species the holes' distance moved one by 0.11 eV. No thicker slab of a metal was tested. No shift of a surface species from a free molecule was checked against measurements, and such a one also has the error of the face's vacuum level. The lines are for this coverage, and include the field of the species in the other cells. In three PBEsol tests outside metals, a quarter of the coverage moved a line by 0.14 to 0.37 eV, or 14 to 27% of the species' change to the vacuum level. A line also depends on its structure: bonds 0.02 Å shorter moved one molecule's Hf 4f by 0.22 eV.", "substrate": {"about": "Its own lines are of a hole in a supercell of 108 atoms of the bulk crystal, at the slab's calculated lattice. The scales' crystals have lattices of their own, so even a pure metal's line can differ a little from the one that sets its scale.", "binding_energy_eV": {"Ti 2p3/2": {"r²SCAN": 453.35, "RPBE": 453.39, "PBEsol": 453.36}, "Si 2p3/2": {"r²SCAN": 98.97, "RPBE": 99.08, "PBEsol": 99.16}}, "clean_face's_work_function_eV": {"r²SCAN": 3.76, "RPBE": 3.66, "PBEsol": 3.84}, "work_function_with_the_species_in_r²SCAN_eV": 3.44}, "lines": [{"line": "Al 2p3/2", "atom": "Al1", "which_is": "Al in AlMe2(OiPr), bonded to O and 2 C, and to Si and 2 Ti of the surface", "atoms_like_it_with_itself": 1, "bond_lengths_ang": {"O": [1.89], "C": [2.05, 2.09], "surface Si": [2.6], "surface Ti": [2.92, 3.01]}, "height_over_the_clean_face's_outermost_heavy_atom_ang": 1.4, "binding_energy_eV": {"r²SCAN": 73.73, "RPBE": 73.69, "PBEsol": 73.62}, "shifts": [{"from": "free AlMe2(OiPr)'s Al bonded to O and 2 C", "eV": {"r²SCAN": -1.94, "RPBE": -2.0, "PBEsol": -1.91}, "initial-state_part_in_r²SCAN_eV": 1.07, "final-state_part_in_r²SCAN_eV": -3.01}], "in_r²SCAN": {"bader_charge_without_and_with_the_hole_e": [2.19, 1.61], "species'_gain_of_bader_electrons_with_the_hole": 1.25, "correction_for_the_hole's_images_already_included_eV": 0.0}}, {"line": "O 1s", "atom": "O2", "which_is": "O in AlMe2(OiPr), bonded to C and Al, and to Ti of the surface", "atoms_like_it_with_itself": 1, "bond_lengths_ang": {"C": [1.45], "Al": [1.89], "surface Ti": [2.08]}, "height_over_the_clean_face's_outermost_heavy_atom_ang": 1.9, "binding_energy_eV": {"r²SCAN": 531.86, "RPBE": 531.77, "PBEsol": 531.95}, "shifts": [{"from": "free AlMe2(OiPr)'s O bonded to C and Al", "eV": {"r²SCAN": -1.18, "RPBE": -1.26, "PBEsol": -1.13}, "initial-state_part_in_r²SCAN_eV": 1.3, "final-state_part_in_r²SCAN_eV": -2.48}], "in_r²SCAN": {"bader_charge_without_and_with_the_hole_e": [-1.35, -0.81], "species'_gain_of_bader_electrons_with_the_hole": 0.42, "correction_for_the_hole's_images_already_included_eV": -0.02}}, {"line": "C 1s", "atom": "C3", "which_is": "C in AlMe2(OiPr), bonded to 3 H and Al, and to Ti of the surface", "atoms_like_it_with_itself": 2, "bond_lengths_ang": {"H": [1.1, 1.1, 1.11], "Al": [2.05], "surface Ti": [2.65]}, "height_over_the_clean_face's_outermost_heavy_atom_ang": 2.5, "binding_energy_eV": {"r²SCAN": 284.07, "RPBE": 284.07, "PBEsol": 284.12}, "shifts": [{"from": "free AlMe2(OiPr)'s C bonded to 3 H and Al", "eV": {"r²SCAN": -1.75, "RPBE": -1.84, "PBEsol": -1.71}, "initial-state_part_in_r²SCAN_eV": 0.85, "final-state_part_in_r²SCAN_eV": -2.6}], "in_r²SCAN": {"bader_charge_without_and_with_the_hole_e": [-0.65, -1.34], "species'_gain_of_bader_electrons_with_the_hole": 0.44, "range_of_the_like_atoms'_initial-state_shifts_from_this_one_eV": [0.0, 0.24], "correction_for_the_hole's_images_already_included_eV": -0.02}}, {"line": "C 1s", "atom": "C4", "which_is": "C in AlMe2(OiPr), bonded to H, O and 2 C", "atoms_like_it_with_itself": 1, "bond_lengths_ang": {"H": [1.1], "O": [1.45], "C": [1.52, 1.52]}, "height_over_the_clean_face's_outermost_heavy_atom_ang": 3.3, "binding_energy_eV": {"r²SCAN": 286.96, "RPBE": 286.86, "PBEsol": 286.91}, "shifts": [{"from": "free AlMe2(OiPr)'s C bonded to H, O and 2 C", "eV": {"r²SCAN": -1.18, "RPBE": -1.27, "PBEsol": -1.19}, "initial-state_part_in_r²SCAN_eV": 0.75, "final-state_part_in_r²SCAN_eV": -1.93}], "in_r²SCAN": {"bader_charge_without_and_with_the_hole_e": [0.46, -0.58], "species'_gain_of_bader_electrons_with_the_hole": 0.42, "correction_for_the_hole's_images_already_included_eV": -0.06}}, {"line": "C 1s", "atom": "C5", "which_is": "C in AlMe2(OiPr), bonded to 3 H and C", "atoms_like_it_with_itself": 2, "bond_lengths_ang": {"H": [1.09, 1.09, 1.09], "C": [1.52]}, "height_over_the_clean_face's_outermost_heavy_atom_ang": 3.7, "binding_energy_eV": {"r²SCAN": 285.22, "RPBE": 285.21, "PBEsol": 285.16}, "shifts": [{"from": "free AlMe2(OiPr)'s C bonded to 3 H and C", "eV": {"r²SCAN": -1.31, "RPBE": -1.38, "PBEsol": -1.31}, "initial-state_part_in_r²SCAN_eV": 0.47, "final-state_part_in_r²SCAN_eV": -1.78}], "in_r²SCAN": {"bader_charge_without_and_with_the_hole_e": [0.01, -1.13], "species'_gain_of_bader_electrons_with_the_hole": 0.35, "range_of_the_like_atoms'_initial-state_shifts_from_this_one_eV": [0.0, 0.16], "correction_for_the_hole's_images_already_included_eV": -0.09}}, {"line": "Ti 2p3/2", "atom": "Ti6", "which_is": "surface Ti bonded to H and 7 Si, and to C and Al of the species", "atoms_like_it_with_itself": 1, "bond_lengths_ang": {"H": [2.09], "Si": "2.58 to 2.77", "species C": [2.4], "species Al": [2.92]}, "height_over_the_clean_face's_outermost_heavy_atom_ang": 0.1, "binding_energy_eV": {"r²SCAN": 453.91, "RPBE": 453.9, "PBEsol": 453.87}, "shifts": [{"from": "the substrate's own line", "eV": {"r²SCAN": 0.55, "RPBE": 0.51, "PBEsol": 0.51}, "initial-state_part_in_r²SCAN_eV": 0.87, "final-state_part_in_r²SCAN_eV": -0.32}], "in_r²SCAN": {"bader_charge_without_and_with_the_hole_e": [1.26, 0.86], "correction_for_the_hole's_images_already_included_eV": 0.0}}, {"line": "Si 2p3/2", "atom": "Si7", "which_is": "surface Si bonded to 3 Si and 4 Ti, and to Al of the species", "atoms_like_it_with_itself": 1, "bond_lengths_ang": {"Si": [2.29, 2.3, 2.37], "Ti": [2.52, 2.53, 2.76, 2.88], "species Al": [2.6]}, "height_over_the_clean_face's_outermost_heavy_atom_ang": -0.6, "binding_energy_eV": {"r²SCAN": 98.94, "RPBE": 99.05, "PBEsol": 99.14}, "shifts": [{"from": "the substrate's own line", "eV": {"r²SCAN": -0.03, "RPBE": -0.03, "PBEsol": -0.02}, "initial-state_part_in_r²SCAN_eV": -0.15, "final-state_part_in_r²SCAN_eV": 0.12}], "in_r²SCAN": {"bader_charge_without_and_with_the_hole_e": [-0.97, -1.89], "correction_for_the_hole's_images_already_included_eV": 0.0}}, {"line": "Ti 2p3/2", "atom": "Ti8", "which_is": "surface Ti bonded to H and 8 Si, and to C and Al of the species", "atoms_like_it_with_itself": 1, "bond_lengths_ang": {"H": [2.15], "Si": "2.52 to 2.93", "species C": [2.65], "species Al": [3.01]}, "height_over_the_clean_face's_outermost_heavy_atom_ang": 0.1, "binding_energy_eV": {"r²SCAN": 454.04, "RPBE": 454.02, "PBEsol": 453.99}, "shifts": [{"from": "the substrate's own line", "eV": {"r²SCAN": 0.69, "RPBE": 0.62, "PBEsol": 0.63}, "initial-state_part_in_r²SCAN_eV": 1.11, "final-state_part_in_r²SCAN_eV": -0.42}], "in_r²SCAN": {"bader_charge_without_and_with_the_hole_e": [1.29, 0.9], "correction_for_the_hole's_images_already_included_eV": 0.0}}, {"line": "Ti 2p3/2", "atom": "Ti9", "which_is": "surface Ti bonded to 7 Si, and to O of the species", "atoms_like_it_with_itself": 1, "bond_lengths_ang": {"Si": "2.53 to 2.84", "species O": [2.08]}, "height_over_the_clean_face's_outermost_heavy_atom_ang": 0.1, "binding_energy_eV": {"r²SCAN": 454.17, "RPBE": 454.14, "PBEsol": 454.12}, "shifts": [{"from": "the substrate's own line", "eV": {"r²SCAN": 0.82, "RPBE": 0.75, "PBEsol": 0.75}, "initial-state_part_in_r²SCAN_eV": 1.16, "final-state_part_in_r²SCAN_eV": -0.34}], "in_r²SCAN": {"bader_charge_without_and_with_the_hole_e": [1.37, 0.97], "correction_for_the_hole's_images_already_included_eV": 0.0}}], "agreement_of_the_functionals": {"shifts_whose_sign_they_agree_on": 8, "shifts_whose_sign_they_disagree_on": 0, "other_shifts_within_0.1_eV_of_zero_in_one_or_more": 1, "their_mean_span": "0.08 eV, or 7% of the shifts' mean size"}, "clean_face's_top_atoms'_binding_energies_in_r²SCAN_eV": ["Si bonded to 2 Si and 4 Ti, 0.1 Å deep: 99.04", "Ti bonded to 8 Si, 0.1 Å deep: 453.74", "Ti bonded to 10 Si, 2.2 Å deep: 453.35", "Ti bonded to 10 Si, 2.1 Å deep: 453.68", "Si bonded to 2 Si and 5 Ti, 2.2 Å deep: 99.11"], "structure": {"about": "In Å, with z along the outward normal. The atoms with lines are numbered, and the rest of the species and the slab's nearest atoms follow.", "cell_ang": [[12.547, 0.0, 0.0], [-1.763, 12.492, 0.0], [0.0, 0.0, 22.0]], "atoms": ["Al1 0.00 0.00 0.00", "O2 -1.79 0.38 0.47", "C3 0.58 -1.60 1.15", "C4 -2.17 0.51 1.86", "C5 -3.07 -0.64 2.26", "Ti6 1.54 2.09 -1.35", "Si7 -1.20 -1.15 -2.00", "Ti8 0.73 -2.62 -1.30", "Ti9 -2.93 0.55 -1.27", "H 0.85 -2.63 0.85", "H -0.22 -1.78 1.88", "H 1.47 -1.25 1.68", "C 0.89 1.65 0.93", "H 1.26 1.07 1.78", "H 0.12 2.33 1.29", "H 1.79 2.28 0.72", "C -2.84 1.86 2.08", "H -3.31 -0.58 3.32", "H -2.59 -1.60 2.06", "H -4.00 -0.61 1.69", "H -1.25 0.47 2.44", "H -2.19 2.68 1.76", "H -3.77 1.92 1.52", "H -3.06 1.99 3.14", "Si -2.70 -0.68 -3.67", "Si 0.34 -1.49 -3.67", "Si -1.96 -3.02 -0.74", "Si -3.75 2.99 -1.48", "Si 2.27 -0.38 -1.54", "Si 1.05 3.36 -3.55", "Si 1.96 0.79 -3.58", "Si 1.11 -4.03 -3.51", "Si 3.34 4.03 -1.42", "Si -3.45 1.79 -3.57", "Si -4.76 -1.48 -1.38", "Si -0.81 -4.89 -1.45", "Ti -1.62 -3.43 -3.50", "Si 4.23 1.52 -1.48", "Si 0.68 4.71 -1.44", "Si -1.14 2.74 -1.58", "Si 3.40 -3.37 -1.44", "Si -5.69 0.89 -1.41", "Ti -0.71 1.23 -3.53", "Si 1.65 -5.40 -1.35", "Ti 2.88 -1.89 -3.52", "Ti 3.77 2.81 -3.62", "Ti -5.25 -0.30 -3.62"]}, "run_times": ["the ground state of a slab in VASP, in PBEsol and then RPBE and then r²SCAN (116 atoms): 4,874 s on 16 vCPUs (AMD EPYC).", "a core hole of a slab in VASP, in PBEsol and then RPBE and then r²SCAN, 9 runs (116 atoms): 2,632 to 8,633 s each on 16 vCPUs (AMD EPYC, Intel Xeon)."]}